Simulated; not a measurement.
{"step": "CHCHCHCCHCH* + O* → CHCHCCHCHC* + OH*", "face": "Rh(100)", "about": "Part of a network of reactions for the thermal atomic layer deposition of Rh on itself. The slab was cut from the crystal at rev-vdW-DF2's lattice (a = 3.811 Å), and is 7.6 Å thick, with its lowest 60% of atoms held. In rev-vdW-DF2 its surface energy is 14% above that of the lowest face that was tried, (111). In rev-vdW-DF2's tests of this slab with Cl, CO and an adatom, a finer k-mesh than the energies' moved an energy of adsorption by up to 0.01 eV (0.6%), a wider cell (where the site was the same) by 0.007 eV (0.4%), and more held layers by 0.02 eV (1.1%), where the percentages are of those energies' mean size.", "method": "Plane-wave PAW DFT in our DFT code. rev-vdW-DF2 made the structures and vibrations, from starts that learned potentials proposed, and r²SCAN+rVV10, optB88-vdW and RPBE are single points on those structures. optB88-vdW is close kin to rev-vdW-DF2, so their agreement shows little, and RPBE has no dispersion, so it binds large fragments too weakly. A star marks what is adsorbed. Each fragment is alone in its cell on a clean face, where a film that grows is crowded and rough. Energies are electronic, with no zero-point energy unless they say so. The slab is Rh125, with its lowest 75 atoms held, in a cell of 1.82 nm² by 25 Å, with a dipole correction. Its k-mesh is 2×2 shifted for structures and 3×3 shifted for energies, which are extrapolated from a Gaussian smearing of 0.2 eV. Each energy had a search for lower electronic states. rev-vdW-DF2's also tested for a magnet, and the other methods have spin only where it found one. Wavenumbers are with the slab held still, so by the reduced mass the stretch of a bond to one of its atoms is too low, by up to about half where that atom is much the lighter. Reactants and products are each at their lowest found, and apart, from runs that aren't among those timed here. Atoms count as bonded within 1.22 times the sum of their covalent radii plus 0.1 Å, and hollows of different stacking aren't told apart.", "search": "The learned potential PET-MAD began 18 scans and 40 guesses with the bonds half made, and refined the lowest, which it also tried at 24 other places. Another learned potential climbed from 32 copies of the lowest tops. DFT tried 2 of the lowest paths, and a lower one may exist. Moves between sites and conformers are taken to be faster than the step. One calculator jumped between all these structures, which is the likely cause of any warning on its trajectory's energy.", "known_errors": ["Against 15 barriers of small molecules on Ru, Rh, Ir and NiAl, derived from measurements (three are those of functionals that match molecular beams, one of them RPBE), the mean absolute error was 0.41 eV (46% of the mean size) in rev-vdW-DF2, 0.50 (55%) in r²SCAN+rVV10, 0.35 (39%) in optB88-vdW and 0.16 (18%) in RPBE. On average rev-vdW-DF2 put the 7 from the gas 0.56 eV (77%) too low, the 5 splittings on the surface 0.29 eV (31%) too low and the 3 recombinations 0.28 eV (22%) too high. In rev-vdW-DF2, 29 differences between them of over 0.2 eV (0.87 on average) were 58% off, and 86% had the right sign. So rev-vdW-DF2 missed our pass mark (0.2 eV and 25%, with differences under 50% off and 85% right in sign). RPBE met it. Trends between faces are barely tested. No measured case had a halogen, a precursor or a large ligand, or was on Mo or a silicide.", "A random 162 steps were searched again on PET-MAD alone, about three times as hard and from another seed. In rev-vdW-DF2 its top was over 0.1 eV lower (about 14% of a typical barrier) in 24, and that much higher in 11. Only 10 of the lower ones were converged saddles that lead to the products, and those were at most 0.5 eV lower.", "As a test of the program alone, VASP made r²SCAN+rVV10 single points on the same structures for 1099 steps of smaller fragments without spin. Its barriers differed from our DFT code's by a mean 0.004 eV (0.6% of their mean size), and by at most 0.03."], "outcome": "The top is a saddle that was converged on DFT's forces, with a negative curvature along its mode. DFT relaxations from its two sides gave the structures before and after it. Those could stop at 0.05 eV/Å, so either may be a shelf and no true minimum.", "top_above_the_reactants_eV": {"rev-vdW-DF2": 0.65, "r²SCAN+rVV10": 0.73, "optB88-vdW": 0.69, "RPBE": 0.65, "range": "0.08 eV, 12% of their mean size (0.08 eV without RPBE)"}, "reaction_energy_eV": {"rev-vdW-DF2": -0.19, "r²SCAN+rVV10": -0.18, "optB88-vdW": -0.11, "RPBE": -0.26, "range": "0.15 eV, 81% of their mean size (0.08 eV without RPBE)", "signs": "agree"}, "rates": {"about": "By transition-state theory, at kT/h over the highest in free energy of the top and the two sides, with no tunnelling, diffusion or count of equivalent paths. Where two fragments meet, a constant is per site, and is to be multiplied by both coverages. The adsorbate's atoms vibrate harmonically on a rigid slab, with imaginary modes and those under 50 cm⁻¹ raised to that, which understates the entropy of what is loosely bound.", "°C": [200, 300, 400], "forward": {"rev-vdW-DF2_zero_point_change_to_the_top_eV": -0.11, "rev-vdW-DF2_prefactor_over_the_top_at_300_°C_per_s": "2.3e+12", "log10_rate_constant_per_s": {"rev-vdW-DF2": [6.6, 7.6, 8.3], "r²SCAN+rVV10": [5.7, 6.9, 7.7], "optB88-vdW": [6.2, 7.3, 8.0], "RPBE": [6.6, 7.6, 8.3], "range": [0.9, 0.7, 0.6], "range_without_RPBE": [0.9, 0.7, 0.6]}}, "backward": {"rev-vdW-DF2_zero_point_change_to_the_top_eV": -0.11, "rev-vdW-DF2_prefactor_over_the_top_at_300_°C_per_s": "2.3e+12", "log10_rate_constant_per_s": {"rev-vdW-DF2": [4.6, 5.9, 6.9], "r²SCAN+rVV10": [3.8, 5.3, 6.3], "optB88-vdW": [4.9, 6.2, 7.1], "RPBE": [3.8, 5.3, 6.4], "range": [1.1, 0.9, 0.8], "range_without_RPBE": [1.1, 0.9, 0.8]}}}, "in_rev-vdW-DF2": {"apart": {"CHCHCHCCHCH*": "C to 2 Rh (×3); C to 1 Rh (×3)", "O*": "O to 4 Rh", "CHCHCCHCHC*": "C to 4 Rh; C to 1 Rh (×3); C to 2 Rh (×2)", "OH*": "O to 2 Rh"}, "along_the_path": {"before": {"eV_against_the_top_on_the_structures_mesh": -0.54, "parting_C10–H11_Å": 1.1, "forming_H11–O12_Å": 2.13, "bonded": "C to 2 Rh (×3); C to 1 Rh (×3); O to 2 Rh"}, "top": {"eV_against_the_top_on_the_structures_mesh": 0.0, "parting_C10–H11_Å": 1.35, "forming_H11–O12_Å": 1.23, "bonded": "C to 2 Rh (×3); C to 1 Rh (×3); O to 2 Rh"}, "after": {"eV_against_the_top_on_the_structures_mesh": -0.35, "parting_C10–H11_Å": 2.25, "forming_H11–O12_Å": 0.98, "bonded": "C to 2 Rh (×3); C to 1 Rh (×3); O to 2 Rh"}}, "at_the_top": {"bonds_to_the_slab_Å": {"C1–Rh(s)": [2.0, 2.1], "C3–Rh(s)": [2.31], "C5–Rh(s)": [1.98, 2.13], "C6–Rh(s)": [2.21], "C8–Rh(s)": [2.26], "C10–Rh(s)": [1.93, 2.05], "O12–Rh(s)": [1.99, 1.99]}, "own_bonds_Å": {"C1–C3": 1.42, "C3–C5": 1.46, "C5–C6": 1.42, "C6–C8": 1.45, "C8–C10": 1.41, "C10–H11": 1.35, "H11–O12": 1.23}, "bader_charge_e": -1.14, "bader_charges_e": {"C1": -0.22, "C3": -0.07, "C5": -0.19, "C6": -0.05, "C8": -0.05, "C10": -0.38, "O12": -0.82}, "work_function_eV": {"clean": 5.37, "with_it": 5.0}, "d_band_centre_of_the_bonded_atoms_when_clean_eV": -1.69, "largest_move_of_a_slab_atom_Å": 0.17, "wavenumbers_cm-1": "1346i 145 236 244 302 311 347 354 359 398 453 478 500 515 535 604 687 734 786 850 871 938 1007 1072 1096 1173 1187 1199 1222 1326 1364 1408 2985 3001 3010 3025", "structure_Å": "C1 0.00 0.00 1.60; H2 0.02 -0.88 2.26; C3 0.68 1.18 1.99; H4 1.37 1.15 2.85; C5 0.26 2.50 1.55; C6 -0.70 3.32 2.20; H7 -1.32 2.85 2.98; C8 -0.75 4.77 2.16; H9 -1.42 5.24 2.88; C10 0.18 5.58 1.48; H11 0.21 6.91 1.73; O12 0.13 8.11 1.48; Rh(s) -1.27 0.09 0.05; Rh(s) 1.50 0.10 0.12; Rh(s) -1.31 2.79 0.14; Rh(s) 1.50 2.84 0.06; Rh(s) -1.33 5.51 0.10; Rh(s) 1.52 5.50 0.08; Rh(s) -1.28 8.24 0.09; Rh(s) 1.52 8.26 0.08"}}, "notes": ["Whatever has over nine atoms other than H, or touched its own image, is in a wider cell than the rest. Each energy is taken against its own cell's clean slab."], "run_times": ["a search for a fragment's poses with the learned potential PET-MAD (136 atoms): 1,032 s on 16 vCPUs (AMD EPYC).", "a search for a step's saddles with the learned potential PET-MAD (137 atoms): 2,395 s on 16 vCPUs (AMD EPYC).", "rev-vdW-DF2 search for a saddle and its ends in our DFT code, with the learned potential PET-MAD choosing the steps (137 atoms): 2,071 s on 16 vCPUs (Intel Xeon).", "rev-vdW-DF2 relaxation of a slab in our DFT code (125 atoms): 209 s on 16 vCPUs (Intel Xeon).", "a run of our DFT code that needed more memory, 2 runs (125 to 137 atoms): 912 to 933 s each on 16 vCPUs (Intel Xeon).", "rev-vdW-DF2 single point on a slab in our DFT code, with a search for lower electronic states, 2 runs (125 to 137 atoms): 410 to 1,073 s each on 32 vCPUs (AMD EPYC, Intel Xeon).", "r²SCAN+rVV10 single point on a slab in our DFT code, with a search for lower electronic states, 2 runs (125 to 137 atoms): 561 to 1,587 s each on 16 vCPUs (Intel Xeon).", "optB88-vdW single point on a slab in our DFT code, with a search for lower electronic states, 2 runs (125 to 137 atoms): 151 to 249 s each on 16 vCPUs (AMD EPYC).", "RPBE single point on a slab in our DFT code, with a search for lower electronic states, 2 runs (125 to 137 atoms): 201 to 285 s each on 16 vCPUs (Intel Xeon).", "rev-vdW-DF2 single point on a slab in our DFT code, with a search for lower electronic states (125 atoms): 210 s on 16 vCPUs (Intel Xeon).", "searches for saddles and their ends with a learned potential, and not DFT (137 atoms): 7 s on one shared H100.", "rev-vdW-DF2 force constants of an adsorbate by finite differences in our DFT code, 2 runs (137 atoms): 3,215 to 5,270 s each on 16 vCPUs (Intel Xeon)."]}